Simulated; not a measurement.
{"formula": "LaSbO4", "space_group": "I4_1/a", "property": "Mössbauer parameters", "of": {"nucleus": "121Sb"}, "method": {"name": "r²SCAN", "program": "dft", "known_error": "In our tests its isomer shifts missed 16 measured ones by 0.5 mm/s on average, and its quadrupole couplings missed 83 measured ones of various elements, three of them Sb's, by 10% in the median."}, "notes": ["The parameters are for atoms at rest. Velocities are for the γ ray of 37.13 keV. The coupling is eQVzz, for the ground level's tabulated quadrupole moment Q of −543 mb (Stone, IAEA, INDC(NDS)-0833, 2021).", "The isomer shift is against InSb, from the density at the nucleus by a straight line that is fitted to the measured shifts of 16 sites. In our tests that line put InSb itself at +0.47 mm/s, and not at zero. How well it ranks similar crystals hasn't been tested.", "Spin–orbit coupling is left out, which can move the gradients at and beside Sb. In our tests it moved some heavy elements' by next to nothing, and Bi's in Bi₂Se₃ by over half.", "The remaining notes are on the crystal's structure and ground state.", "The gap in r²SCAN is typically 20 to 30% too narrow, by our tests."], "caution": "The crystal's structure or ground state is in some doubt; see the notes after the results.", "structure": {"origin_choice": 2, "cell": {"a": 5.425, "c": 11.72}, "sites": [["La", "4a", 0, 0.25, 0.125], ["Sb", "4b", 0, 0.25, 0.625], ["O", "16f", 0.1647, 0.0039, 0.7102]], "relaxed_in": "r²SCAN", "starting_structure": "a calculated one from the Alexandria database"}, "values": {"sites": {"Sb": {"isomer_shift_mm_per_s": 6.52, "quadrupole_coupling_mm_per_s": -3.08, "Vzz_1e21_V_per_m2": 7.03, "asymmetry": 0, "Vzz_axis": "along c"}}}, "ground_state": {"method": "r²SCAN", "program": "dft", "energy_above_hull_meV_per_atom": 52, "magnetic_order": "none"}, "notes_on_the_results": {"notes": ["By Löwdin's projections, Sb's valence shell holds 1.01 s and 1.77 p electrons, of which the p orbital along the axis of Vzz holds 0.59 electrons, and the two across it 0.59 each on average. These counts move charge from anions to cations, so they compare only between sites with like neighbours, and to about 0.03 electron. In our tests an imbalance of under 0.2 electron followed the gradient poorly. In a few test crystals an s electron was worth about −19 mm/s of shift, and a p electron +1.", "The remaining notes are on the crystal's structure and ground state.", "The crystal lies 52 meV per atom above another structure of this formula, one from the Materials Project in space group P2_1/c."]}, "run_times": {"this_property": ["r²SCAN single point with electric field gradients (12 atoms, 245 k-points): 12 s on 4 vCPUs (Intel Xeon).", "r²SCAN single point (12 atoms, 245 k-points): 16 s on 4 vCPUs (Intel Xeon).", "Together these used 1.9 vCPU-minutes."]}}